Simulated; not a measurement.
{"formula": "Sc4FeAu3", "space_group": "P4/mmm", "property": "electric field gradients and quadrupole couplings", "method": {"name": "r²SCAN", "program": "dft", "known_error": "In our tests on 74 crystals, none a known magnet or with a U, 83 quadrupole couplings lay typically 10% from the measured ones, but small ones can be far off, and in four salts with nearly degenerate d orbitals Fe's Mössbauer splittings were mostly 1.6 to 3 times too large."}, "notes": ["Spin–orbit coupling is left out, which can move the gradients at and beside Au. In our tests it moved some heavy elements' by next to nothing, and Bi's in Bi₂Se₃ by over half.", "The gradients are those of the magnetic state, whose order, uneven filling of the orbitals or slight distortion can give a site a gradient or an asymmetry that the structure's symmetry forbids. An NQR line leaves out the hyperfine field of that order, which would split it.", "The remaining notes are on the crystal's structure and ground state.", "r²SCAN puts the magnetic metals Cr, Fe and Co too low in energy beside many of their compounds, so one that has been made can seem unstable, most of all where that element is among its competing phases.", "r²SCAN can give a metal moments that are too large, or that the real one lacks, and can choose the wrong order."], "caution": "Some of these results are doubtful; see the notes after them.", "structure": {"cell": {"a": 3.329, "c": 13.471}, "sites": [["Sc", "2g", 0, 0, 0.1144], ["Sc", "2g", 0, 0, 0.3711], ["Fe", "1c", 0.5, 0.5, 0], ["Au", "1d", 0.5, 0.5, 0.5], ["Au", "2h", 0.5, 0.5, 0.244]], "relaxed_in": "r²SCAN", "starting_structure": "a guess, made by putting other elements into a known structure and scaling its cell"}, "values": {"sites": null}, "ground_state": {"method": "r²SCAN", "program": "dft", "energy_above_hull_meV_per_atom": 75, "magnetic_order": "ferromagnetic", "kind_of_order_is_decided_in_this_method": false}, "notes_on_the_results": {"notes": ["The gradients are for atoms at rest. Vzz is the tensor's principal value of largest size, in 10²¹ V/m², and η its asymmetry. C_Q is the size of eQVzz/h, for ¹⁹⁷Au, which has spin 3/2 and Q = +547 mb (Stone, IAEA, INDC(NDS)-0833, 2021). A site's number counts its element's sites in the structure's order. None is given as a value, since a gradient at Au didn't settle.", "The gradient at Au1 didn't settle, since its Vzz of about −0.74 changes by 0.64 on a coarser mesh of k-points.", "At Au2, Vzz = −10.1 along c and η = 0, so ¹⁹⁷Au has C_Q = 133 MHz and its NQR line at 66.6 MHz. A coarser mesh of k-points changes it by 7%.", "By Löwdin's projections, Au2's d orbitals hold 9.60 electrons, and dxy + dx²−y² − (dxz + dyz)/2 − dz² is +0.01, with z along the axis of Vzz. These counts move charge from anions to cations, so they compare only between sites with like neighbours, and to about 0.03 electron. A positive imbalance makes Vzz more positive, but uneven p orbitals, which aren't counted, often outweigh it.", "Vzz at other sites: Sc1 +0.39, Sc2 +0.13, Fe +1.96.", "At another element's site that isn't called unsure, a coarser mesh of k-points may change the gradient by up to a quarter, or by 0.04 × 10²¹ V/m² where it is small.", "The remaining notes are on the crystal's structure and ground state.", "The magnetic order is undecided, since the lowest states are too close to rank with confidence."]}, "run_times": {"this_property": ["r²SCAN single point with electric field gradients, 2 runs (8 atoms, spin-polarised, 800 eV cutoff): 3.1 min (2,592 k-points) and 15 min (1,200 k-points) on 16 vCPUs (AMD EPYC).", "r²SCAN single point (8 atoms, 576 k-points, spin-polarised): 85 s on 4 vCPUs (AMD EPYC).", "Together these used 4.9 vCPU-hours."]}}